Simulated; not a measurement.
{"formula": "Hf3CoB7", "space_group": "Cmcm", "property": "orbital make-up of the electronic states", "method": {"name": "r²SCAN, with Löwdin's projections of the states", "program": "our DFT code", "known_error": "In our tests on 61 crystals, our DFT code and VASP agreed within 0.05 eV on a centre and 1 point on a share nine times in ten, but another choice of orbitals often changes a share by 10 to 60% of itself, and typically moves a centre by 0.1 eV, or by 0.3 for an early metal's d and 0.7 for a metal's p."}, "notes": ["Our DFT code projects the states on free atoms' orbitals, made orthogonal by Löwdin's method, and our own script averages over energy, so counts and shares are approximate.", "A shell's centre is the mean energy of the middle 80% of its filled states, over all its element's atoms, and its marks are the means around their 10% and 90% points. Its count includes its share of the bonds, so a formally empty shell has one too.", "Energies are from the Fermi level, and states are counted down to −12 eV, or −17 for Hf 5d and B 2p. A shell may have gaps between its marks, so its centre is a mean and needn't be a level. Weight in a distant band can pull a mark far out, and the centre too.", "Densities of states are of both spins, and are converged to about 5%, except beside narrow peaks and in dips. Those at the Fermi level are averaged over about 0.1 eV, so beside a steep edge they take in its tail.", "The rest of the states lies in shells that aren't named, such as most elements' outer s, or in no orbital, as between the atoms. Most metals' empty p shells aren't projected on, so their neighbours' counts and shares take in part of that weight.", "These states are calculated without spin–orbit coupling, which would split Hf 5d.", "The remaining notes are on the crystal's structure and ground state.", "r²SCAN puts the magnetic metals Cr, Fe and Co too low in energy beside many of their compounds, so one that has been made can seem unstable, most of all where that element is among its competing phases."], "structure": {"cell": {"a": 3.233, "b": 14.667, "c": 8.929}, "sites": [["Hf", "4c", 0, 0.2474, 0.25], ["Hf", "8f", 0, 0.1062, 0.5547], ["Co", "4c", 0, 0.0504, 0.25], ["B", "4c", 0, 0.4413, 0.25], ["B", "8f", 0, 0.2737, 0.5332], ["B", "8f", 0, 0.3685, 0.6514], ["B", "8f", 0, 0.4837, 0.5932]], "relaxed_in": "r²SCAN", "starting_structure": "a calculated one from the Alexandria database"}, "values": {"filled_shells": {"Hf 5d": {"electrons_per_atom": 3.0, "centre_eV": -3.88, "lower_mark_eV": -9.5, "upper_mark_eV": -0.8}, "Co 3d": {"electrons_per_atom": 7.8, "centre_eV": -2.72, "lower_mark_eV": -5.3, "upper_mark_eV": -0.7}, "B 2p": {"electrons_per_atom": 2.5, "centre_eV": -5.32, "lower_mark_eV": -10.2, "upper_mark_eV": -2.4}}, "states_at_the_fermi_level_per_eV_per_atom": 0.26, "mean_states_per_eV_per_atom_in_ranges_from_the_fermi_level": {"−1.5 to 0 eV": 0.27, "−0.3 to 0 eV": 0.25, "0 to 0.3 eV": 0.26, "0 to 1.5 eV": 0.24}, "shares_at_the_fermi_level_percent": {"Hf 5d": 39, "Co 3d": 34, "B 2p": 25, "the rest": 3}, "states_at_the_fermi_level_per_eV_per_atom_of_its_element": {"Hf 5d": 0.37, "Co 3d": 0.97, "B 2p": 0.1}}, "ground_state": {"method": "r²SCAN", "program": "our DFT code", "energy_above_hull_meV_per_atom": 94, "magnetic_order": "none"}, "notes_on_the_results": {"notes": ["Within 1.5 eV of the Fermi level the density of states, per eV and atom and averaged over about 0.1 eV, is highest (0.37) at −0.60 eV. It stays above half of that from −1.58 to +0.78 eV, which reaches beyond those 1.5 eV. Within 1.5 eV of the Fermi level it is lowest (0.19) at +0.80 eV."]}, "run_times": {"this_property": ["Our DFT code, r²SCAN single point with density of states (22 atoms, 484 k-points, 3,528-point k-mesh for the density of states): 80 s on 16 vCPUs (AMD EPYC)."]}}